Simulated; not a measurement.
{"formula": "AgAu10Ga2", "space_group": "Fmmm", "property": "Bader charges", "method": {"name": "r²SCAN, with Bader's analysis of the density", "program": "our DFT code", "known_error": "In our tests on over 100 crystals, our DFT code's and VASP's mean charges of an element differed by 0.01 e in the median, and by about 0.3 e at most, in perchlorates, where our DFT code's match a calculation with all the electrons."}, "notes": ["Sites are numbered by element in the order of the structure's list, and are given only where an element's atoms differ by 0.05 e or more.", "A Bader charge is not an oxidation state: in a salt it's usually smaller, and in an alloy it also counts how the atoms share the space.", "Our own script averages the atoms' charges, and gives any maximum of the density on a bond between two like atoms of a non-metal or metalloid to those atoms.", "Electrons between the atoms, as in an electride, count as an atom's unless the density has a maximum there.", "The values leave out spin–orbit coupling."], "structure": {"cell": {"a": 5.624, "b": 12.151, "c": 14.406}, "sites": [["Ag", "4a", 0, 0, 0], ["Au", "8e", 0.25, 0.25, 0], ["Au", "16m", 0, 0.1257, 0.3627], ["Au", "16m", 0, 0.1418, 0.1504], ["Ga", "8d", 0.25, 0, 0.25]], "relaxed_in": "r²SCAN", "starting_structure": "a calculated one from the Alexandria database"}, "values": {"mean_charges_e": {"Ag": 0.35, "Au": -0.2, "Ga": 0.81}, "charges_of_unlike_sites_e": {"Au1": -0.08, "Au2": -0.22, "Au3": -0.23}, "mean_basin_volumes_Å3": {"Ag": 19.8, "Au": 20.4, "Ga": 11.0}}, "ground_state": {"method": "r²SCAN", "program": "our DFT code", "energy_above_hull_meV_per_atom": 79, "magnetic_order": "none"}, "run_times": {"this_property": ["Our DFT code, r²SCAN single point with Bader charges (13 atoms, 384 k-points): 21 s on 16 vCPUs (Intel Xeon)."]}}